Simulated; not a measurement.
{"series": "Capture at the (-1/-2) level of defects on a site of W in bulk 2H-WS₂", "what_changes": "the atom that is put in", "about": "These values are gathered from the members' own records, and the series may have further members that aren't given here. A pair of members is compared in the methods that have both. The methods disagree on it if two put it in opposite orders, each by more than any stated margin, and it's otherwise too close to tell if one is within that margin. Signs are counted likewise. A percentage is null where the mean size is within the margin. Agreement between methods doesn't show that they're right.", "quantities": [{"quantity": "the level above the valence band, in eV", "methods_and_checks": ["DFT, in supercells of 120 to 224 sites, with the screened hybrid HSE06, r²SCAN with 1/ε∞ of exact exchange (DD-r²SCAN), the middle-range hybrid HISS and plain r²SCAN. Each has its own band edges and its own curves, along the line between the two charges' minima. A small v is a vacancy. HSE06's levels passed their lab check, missing 55 measured ones, mostly in Si, Ge and GaN, by 0.13 eV on average (10% of the gap), while HISS's and r²SCAN's failed it. HSE06's differences within a host missed by 0.14 eV, nearly their own mean size, its only three in oxides were about 0.4 eV too shallow, and no gate oxide or silicon nitride was checked."]}, {"quantity": "the mean of the two charges' relaxation energies, in eV", "methods_and_checks": ["DFT, in supercells of 120 to 224 sites, with the screened hybrid HSE06, r²SCAN with 1/ε∞ of exact exchange (DD-r²SCAN), the middle-range hybrid HISS and plain r²SCAN. Each has its own band edges and its own curves, along the line between the two charges' minima. A small v is a vacancy. These missed their lab check: 20 in HSE06, mostly in GaN, were too large by 0.17 eV on average (53% of their mean), as an offset and not a factor, though changes within a host were good to 28%."]}]}